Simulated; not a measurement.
{"formula": "BaMgF4", "space_group": "Cmc2_1", "property": "pair of antisites", "of": {"defect": "Ba and Mg on each other's sites", "ends_as": "another defect, in which an exchanged atom lies far from the site that it was given", "charge": 0}, "method": {"name": "r²SCAN supercell, relaxed in a fixed cell", "program": "dft", "known_error": "It wasn't checked against measurement; in our tests larger cells changed it by up to 0.52 eV, and may change it by more where the two atoms aren't neighbours or leave their sites."}, "notes": ["Two nearby atoms of unlike elements, from among Ba and Mg, were exchanged in a supercell of 72 atoms that repeats every 11.2 Å, and all atoms were relaxed in the fixed cell.", "Only the neutral defect was calculated, though in a crystal with a gap a charged one may cost less.", "The remaining notes are on the crystal's structure and ground state.", "The gap of a halide in r²SCAN is typically 25 to 35% too narrow, by our tests."], "caution": "Some of these results are doubtful; see the notes after them.", "values": {"energy_to_exchange_two_nearby_atoms_eV": 2.74}, "structure": {"cell": {"a": 4.124, "b": 14.477, "c": 5.819}, "sites": [["Ba", "4a", 0, 0.148, 0], ["Mg", "4a", 0, 0.4141, 0.0366], ["F", "4a", 0, 0.079, 0.5453], ["F", "4a", 0, 0.3039, 0.2337], ["F", "4a", 0, 0.333, 0.772], ["F", "4a", 0, 0.4753, 0.3462]], "relaxed_in": "r²SCAN", "starting_structure": "a measured one from the Crystallography Open Database"}, "ground_state": {"method": "r²SCAN", "program": "dft", "energy_above_hull_meV_per_atom": 4, "magnetic_order": "none"}, "notes_on_the_results": {"notes": ["The cheapest pair is Ba–Mg (3.85 Å), whose exchange takes 2.74 eV.", "The exchanged Mg ends 1.1 Å from the site that it was given, so the energy is that of what the swap turns into, and not of a plain pair of antisites. The distances that shorten by 0.4 Å or more, to under 3.6 Å, are 1 F–Mg from 2.61 to 1.85 Å, 3 F–Mg from 2.64 to 1.98 Å, 1 F–Mg from 2.99 to 2.03 Å, 3 Ba–F from 3.31 to 2.82 Å, 1 Mg–Mg from 3.86 to 3.03 Å, 1 Ba–F from 3.82 to 3.00 Å and 16 more, which may include new bonds. In all, 1 Mg, 2 Ba and 1 F move by 0.6 to 1.8 Å.", "The crystal's gap in r²SCAN is 8.00 eV, and the swap leaves 4.0 electrons in it, about 0.4 eV above the valence band. Further filled levels lie up to about 0.2 eV above the valence band.", "One Ba lies 6.8 Å away, about as far as the supercell reaches, yet its bond to one F, which is 5.2 Å from the defect, goes from 2.99 to 2.78 Å. So the distortion may be that of the defect and its copies together, and a lone one's may differ. A learned potential (PET-OMat) gave DFT its first guesses. It also pushed the atoms around this pair to look for other minima, and the lowest that it reached in that way led DFT to the same energy as another starting structure. Also relaxed: Ba–Mg (3.97 Å), 0.41 eV higher; Ba–Mg (3.51 Å), 0.45 eV higher. A further pair was relaxed only with that potential, which puts Ba–Mg (3.86 Å) higher, though it can misrank them."]}, "run_times": {"this_property": ["The learned potential PET-OMat, relaxations of a supercell with an antisite pair (72 atoms, 4 defect positions): 1.9 min on 16 vCPUs (AMD EPYC).", "r²SCAN relaxation in a fixed cell, 5 runs (72 atoms, 8 k-points): from 28 s (5 steps) to 48 s (7 steps) on 16 vCPUs (AMD EPYC), summing to 2.8 min.", "r²SCAN single point, 9 runs (72 atoms): from 25 s to 36 s (both of those: 8 k-points, spin-polarised) on 16 vCPUs (AMD EPYC), summing to 4.8 min.", "r²SCAN single point, 2 runs (12 atoms): 9 s (48 k-points) and 18 s (96 k-points) on 4 vCPUs.", "Together these used 2.6 vCPU-hours.", "Its runs, timed or not, include those on the perfect crystal."]}}